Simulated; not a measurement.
{"film": "amorphous In–Ga–Zn oxide (In:Ga:Zn = 2:1:2)", "defect": "one added H", "method": "Plane-wave PAW DFT in VASP 6.6.1, with the potentials In_d, Ga_d_GW, Zn, O and H, at 450 eV, in a periodic amorphous cell of about 72 metal atoms, made self-consistent at the one k-point (¼, ¼, ¼). Each run begins with a rough one in PBEsol, which in a charged cell gives a BRMIX warning, as it starts from neutral atoms. Every run is a single point at a structure that r²SCAN relaxed in our DFT code, in a cell that a learned potential had quenched. A defect's structure is a minimum from a search about one site. It needn't be the lowest there, nor its charge the stable one. The cell has one defect for about 100 O, and a uniform background cancels any charge. Its O are matched to the perfect film's by the least movement, which also names any vacant site, and a distance from the defect is from the nearest of that site and its H. The O K edge is the absorption of X-rays by one O's 1s electron, in the dipole approximation, as the mean of three polarisations. The cell is made self-consistent, without spin, with a whole 1s electron or half of one taken from that O and from the cell, in the meta-GGA r²SCAN or LAK. With that density held, the empty levels are found at four special k-points. A line's energy is its level, plus the cost in total energy of the whole hole in the same functional, plus one constant for each method, which puts crystalline ZnO's highest peak at 537.6 eV, the median of seven published spectra, which span 1.1 eV. Lines are Gaussians, 1 eV wide at half height, and there are no vibrations or excitations of a second electron. Everything is for 528 to 548 eV. The edge is where the cross-section first reaches 0.25 Mb, the mean energy is weighted by it, and a peak is a maximum that stands out by 3% of the highest. An initial-state shift is the depth of r²SCAN's 1s level with no hole, less the mean in the perfect cell. For that, the levels of the half of the atoms that lie furthest from the defect are aligned with the perfect cell's. The O is the hydroxyl's, or at a vacancy the one within 4 Å whose level the vacancy changes most, up or down. It's compared with the O at the same site of the perfect film. A film's spectrum would be the mean over all its O. The initial-state shifts aren't corrected for the charged defect's periodic images or background. In, Ga and Zn count as bonded to O within 2.65, 2.35 and 2.5 Å, and to H within 2.45, 2.2 and 2.25, and H to O within 1.3.", "film's_making": "The film is modelled by 7 cubic, periodic and stoichiometric cells of 161 atoms, with no surface and no hydrogen of their own. A learned potential cooled each from a melt, at 10 K/ps from 1,900 to 700 K, at no pressure. 1 more of this film's cells was dropped for beginning to crystallise. r²SCAN relaxed the cells to zero pressure, though a cube keeps a shear stress of about 1 GPa, and aged them: it put a vacancy (neutral, and +2) or a proton at each O, or a hydride beside each metal atom, relaxed, undid that and relaxed again, and kept any form that was over 0.04 eV lower with no O–O or metal–metal bond. A wider search can still find lower ones. A sputtered or ALD film isn't made so, and its structure may differ.", "known_errors": "At three sites in r²SCAN with a whole hole, a 3×3×3 mesh in place of the four k-points changed the cross-section by 1% on average, and moved the edge and peaks by at most 0.1 eV, though a faint peak can come or go. No larger cell was tried, and no second code has repeated a spectrum.", "lab_check": "Six measured peaks of crystalline β-Ga₂O₃, In₂O₃ and Mg(OH)₂ were compared with our nearest ones. On the scale that we had fixed beforehand, from the highest peaks of ZnO and MgO, r²SCAN's with a whole hole were 1.0 eV off on average, or 30% of the peaks' spacing, which misses our bar of 15%. That matched different peaks of MgO, so after seeing the spectra we set the scale here on ZnO alone. On it the miss is 0.5 eV (15%) with a whole hole in either functional, which is no fresh test. Half a hole does as well on the oxides, but gives no separate first peak in the hydroxide. The heights weren't checked, and we found no measured spectrum of a film like these or of a defect.", "series": "O K edges: added H atoms in amorphous In–Ga–Zn oxide (In:Ga:Zn = 2:1:2)", "cell": {"name": "cell 1, site 93", "atoms_with_no_defect": "In28 Ga14 Zn28 O91", "side_Å": 12.74, "film's_density_g/cm³": 6.03}, "charge": "+1", "hydrogen_is": "a hydroxyl", "atoms_within_4_Å_of_the_defect_or_described_below,_by_their_numbers_in_this_cell,_xyz_in_Å": "H 161: 0.00 0.00 0.00; O 145: 0.18 -0.96 -0.22; O 75: -0.42 1.55 0.34; In 27: -1.79 0.71 1.75; Zn 60: 0.06 -1.38 -2.27; In 20: 2.34 -1.26 0.03; In 24: -1.48 -2.26 0.39; In 16: -0.57 1.93 -1.90; O 136: 2.74 0.79 -0.22; In 0: 1.53 2.38 0.50; O 88: 0.46 0.37 -2.94; O 93: -1.15 -1.45 2.37; O 106: -2.96 -0.70 0.65; O 100: 1.30 0.10 2.98; O 105: -2.45 1.04 -2.02; O 80: -1.43 -2.52 -1.87; O 127: 2.04 -1.78 -2.19; O 140: 1.88 -2.47 1.68; Zn 45: -3.47 -0.22 -1.11; O 137: 1.19 3.10 -1.61; In 6: 0.69 -1.96 3.26", "O": "atom 145", "is": "a hydroxyl's O", "neighbours_(and_how_many_O_each_metal_has)": "Zn at 2.09 Å (4 O), In at 2.19 Å (6 O), In at 2.20 Å (6 O); H at 0.998 Å", "from_the_defect_Å": 1.0, "in_the_perfect_film": "Zn at 2.00 Å (4 O), In at 2.09 Å (6 O), In at 2.10 Å (5 O)", "moved_from_there_Å": 0.12, "initial-state_shift_in_r²SCAN_eV": 0.57, "of_which_the_change_from_the_perfect_film_eV": 1.39, "absorption_in_the_perfect_film": {"cross-section_in_Mb_at_every_0.5_eV_from_528_eV": {"r²SCAN, whole hole": "0.00 0.00 0.00 0.01 0.04 0.11 0.25 0.43 0.56 0.64 0.67 0.66 0.63 0.60 0.59 0.60 0.66 0.77 0.89 0.91 0.84 0.77 0.68 0.68 0.66 0.56 0.42 0.34 0.37 0.41 0.41 0.40 0.36 0.31 0.29 0.30 0.30 0.28 0.27 0.27 0.29", "r²SCAN, half a hole": "0.00 0.00 0.01 0.04 0.09 0.20 0.33 0.46 0.54 0.63 0.72 0.73 0.69 0.65 0.62 0.63 0.70 0.86 0.98 0.97 0.95 0.90 0.89 0.97 0.96 0.75 0.55 0.49 0.50 0.50 0.48 0.46 0.42 0.39 0.39 0.38 0.34 0.31 0.31 0.32 0.31", "LAK, whole hole": "0.00 0.00 0.00 0.01 0.04 0.12 0.26 0.42 0.54 0.60 0.65 0.67 0.64 0.60 0.58 0.59 0.65 0.76 0.86 0.86 0.79 0.73 0.66 0.66 0.64 0.54 0.41 0.34 0.37 0.42 0.42 0.39 0.35 0.30 0.28 0.30 0.30 0.28 0.27 0.27 0.29"}, "peaks_in_eV_(and_Mb)": {"r²SCAN, whole hole": "533.1 (0.67), 537.3 (0.92), 542.7 (0.42)", "r²SCAN, half a hole": "533.3 (0.74), 537.1 (0.99), 539.7 (0.99)", "LAK, whole hole": "533.3 (0.67), 537.2 (0.88), 542.7 (0.42)"}, "edge_eV": {"r²SCAN, whole hole": 530.99, "r²SCAN, half a hole": 530.71, "LAK, whole hole": 530.96}, "mean_energy_eV": {"r²SCAN, whole hole": 538.22, "r²SCAN, half a hole": 538.39, "LAK, whole hole": 538.22}}, "absorption_with_the_defect": {"cross-section_in_Mb_at_every_0.5_eV_from_528_eV": {"r²SCAN, whole hole": "0.00 0.00 0.00 0.00 0.00 0.00 0.00 0.00 0.02 0.07 0.19 0.33 0.44 0.54 0.62 0.61 0.55 0.63 0.79 0.86 1.00 1.25 1.50 1.50 1.35 1.25 0.97 0.70 0.60 0.56 0.47 0.37 0.32 0.29 0.25 0.22 0.21 0.20 0.23 0.28 0.31", "r²SCAN, half a hole": "0.00 0.00 0.00 0.00 0.00 0.00 0.00 0.02 0.05 0.12 0.22 0.31 0.39 0.49 0.60 0.59 0.51 0.53 0.57 0.62 0.72 0.90 1.11 1.15 1.22 1.53 1.71 1.52 1.29 1.06 0.78 0.60 0.50 0.40 0.32 0.28 0.26 0.27 0.33 0.36 0.34", "LAK, whole hole": "0.00 0.00 0.00 0.00 0.00 0.00 0.00 0.00 0.02 0.06 0.17 0.30 0.41 0.50 0.60 0.65 0.59 0.62 0.79 0.87 0.97 1.22 1.46 1.50 1.31 1.20 0.96 0.69 0.57 0.55 0.48 0.38 0.32 0.30 0.26 0.22 0.21 0.20 0.22 0.27 0.31"}, "peaks_in_eV_(and_Mb)": {"r²SCAN, whole hole": "535.2 (0.63), 539.2 (1.55)", "r²SCAN, half a hole": "535.2 (0.61), 540.9 (1.71)", "LAK, whole hole": "535.4 (0.65), 539.3 (1.52)"}, "edge_eV": {"r²SCAN, whole hole": 533.2, "r²SCAN, half a hole": 533.16, "LAK, whole hole": 533.31}, "mean_energy_eV": {"r²SCAN, whole hole": 539.47, "r²SCAN, half a hole": 540.17, "LAK, whole hole": 539.5}}, "change_from_the_perfect_film_eV": {"edge": {"r²SCAN, whole hole": 2.21, "r²SCAN, half a hole": 2.46, "LAK, whole hole": 2.35}, "mean energy": {"r²SCAN, whole hole": 1.25, "r²SCAN, half a hole": 1.78, "LAK, whole hole": 1.28}}, "run_times": ["r²SCAN ground state, with core levels and field gradients, in VASP, 2 runs (161 to 162 atoms): 555 to 818 s each on 16 vCPUs (AMD EPYC, Intel Xeon).", "r²SCAN single point with a core hole, and its absorption at that density, in VASP, 2 runs (161 to 162 atoms): 1,843 to 2,716 s each on 16 vCPUs (AMD EPYC, Intel Xeon).", "r²SCAN single point with half a core hole, and its absorption at that density, in VASP, 2 runs (161 to 162 atoms): 1,425 to 1,871 s each on 16 vCPUs (AMD EPYC, Intel Xeon).", "LAK single point with a core hole, and its absorption at that density, in VASP, 2 runs (161 to 162 atoms): 2,315 to 2,453 s each on 16 vCPUs (AMD EPYC, Intel Xeon).", "LAK ground state, with core levels and field gradients, in VASP, 2 runs (161 to 162 atoms): 770 to 1,927 s each on 16 vCPUs (AMD EPYC)."]}